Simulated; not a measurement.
{"formula": "Na2Mg2F7", "space_group": "Fd-3m", "property": "plasma frequency and Fermi velocity", "method": {"name": "r²SCAN", "program": "The DFT code and BoltzTraP2 26.3.1", "known_error": "In our tests on 28 metals, its plasma frequencies missed the measured ones by 13% in the median and were mostly too high, most of all in the magnets Fe and FeSn, at 1.7 and 2.6 times the measured."}, "notes": ["BoltzTraP2 interpolated the bands from 84 irreducible k-points. The sums over the Fermi surface are at 300 K, without spin–orbit coupling. The plasma frequency is Drude's, unscreened. All electrons are taken to have one mean free path λ, which isn't calculated. Correlations that make electrons heavier are left out.", "These are the figures of the magnetic order that is given, and can change much with that order.", "The remaining notes are on the crystal's structure and ground state.", "r²SCAN can give a metal moments that are too large, or that the real one lacks, and can choose the wrong order."], "caution": "The crystal's structure or ground state is in some doubt; see the notes after the results.", "structure": {"origin_choice": 2, "cell": {"a": 10.258}, "sites": [["Na", "16c", 0, 0, 0], ["Mg", "16d", 0.5, 0.5, 0.5], ["F", "8a", 0.125, 0.125, 0.125], ["F", "48f", 0.4266, 0.125, 0.125]], "relaxed_in": "r²SCAN", "starting_structure": "a calculated one from the Alexandria database"}, "values": {"plasma_frequency_eV": 0.64, "rms_fermi_velocity_1e5_m_per_s": 0.4, "resistivity_times_mean_free_path_1e-16_ohm_m2": 57.3, "spin_polarisation_of_current_percent": -100}, "ground_state": {"method": "r²SCAN", "program": "dft", "energy_above_hull_meV_per_atom": 88, "magnetic_order": "ferromagnetic", "kind_of_order_is_decided_in_this_method": false}, "notes_on_the_results": {"notes": ["The mean plasma frequency is 0.00 eV for the majority spin and 0.64 eV for the minority spin, which add in squares. In these sums the two spins have 0.00 and 1.19 states per eV and atom. With one relaxation time, the current's spin polarisation is 100%, in favour of the minority spin.", "The remaining notes are on the crystal's structure and ground state.", "The magnetic order is undecided, since the lowest states are too close to rank with confidence.", "The ground state's Fermi level lies less than 0.1 eV below a gap of about 7.9 eV, with 2 holes between them for every 22 atoms. The crystal's carriers and moments are those of holes in its anions' p bands. A functional without exact exchange spreads such holes too far, and so can a hybrid on the same symmetric structure. A real crystal would probably trap them, on single anions or in bonds between two, and not be a magnetic metal."]}, "run_times": {"this_property": ["r²SCAN single point with band energies, 5 runs (22 atoms, 432 k-points, spin-polarised): from 18 s (bands at 84 k-points) to 1.8 min (bands at 320 k-points) on 16 vCPUs (Intel Xeon), summing to 3.8 min.", "BoltzTraP2, band interpolation and Boltzmann transport, 3 runs (22 atoms, 22 bands): from 6 s (35 irreducible k-points) to 11 s (84 irreducible k-points) on 4 vCPUs (AMD EPYC), summing to 24 s.", "Together these used 62 vCPU-minutes."]}}